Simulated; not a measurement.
{"material": "perovskite SrHfO₃ with 2 Ta for Hf and 1 Sr vacancy in 8 formula units, in the lowest arrangement found, stress-free", "wanted": "its permittivity, soft modes and gap, as a capacitor's dielectric", "series": ["perovskite SrMO₃ with 2 Ta for M and 1 Sr vacancy in 8 formula units, in the lowest arrangement found, stress-free: M changes", "perovskite SrHfO₃ with 2 M for Hf and 1 Sr vacancy in 8 formula units, in the lowest arrangement found, stress-free: M changes", "perovskite AHfO₃ with 2 Ta for Hf and 1 A vacancy in 8 formula units, in the lowest arrangement found, stress-free: A changes"], "method": "Plane-wave PAW DFT in VASP 6.6.1 (a patched build, r10), at 0 K and without spin, in a neutral periodic cell, Sr₇Hf₆Ta₂O₂₄. It has a cutoff of 600 eV, mostly the GW potentials, a correction for Pulay stress, and 8 k-points, moved a quarter of a step off Γ. The learned potential PET-MAD relaxed all 3 distinct arrangements of the added and missing atoms. It then searched for distortions from 40 shaken starts, and PBEsol relaxed its lowest 3 minima and went on from the lowest. Each functional relaxed the atoms and the lattice itself, and went on downhill wherever a vibration at Γ was unstable, alone or with a strain, whose stiffness was taken from the learned potential. So only distortions with this cell's period were tried. Force constants are by central differences: along all 114 directions in PBEsol, and along the soft and polar ones (20 in r²SCAN+rVV10 and 22 in the LDA) in the others, with PBEsol's between the rest. Optical permittivities and Born charges are by perturbation theory, which VASP doesn't have for meta-GGAs. So each permittivity that is labelled r²SCAN+rVV10 has that functional's structure and forces, but PBEsol's optical part and Born charges on that structure. For fields of 1 MV/cm, the atoms are relaxed at fixed strain under the field's forces on their zero-field Born charges, with the symmetry that the field leaves. Gaps are on a finer mesh through Γ. A hybrid's is for the r²SCAN+rVV10 structure, as PBEsol's gap there plus the hybrid's change from it on a coarse mesh. The dielectric-dependent hybrid is PBE0 with its share of exact exchange set to 1 over PBEsol's mean optical permittivity there.", "definitions": "Permittivities are relative and at fixed strain, for one domain with classical ions at 0 K, and have no part from moving walls, hopping defects or carriers. a, b and c are the conventional axes of the ideal perovskite structure, as this cell deforms them. Where it shears them, values along a, b and c are along the three perpendicular directions that lie nearest to them. A mean is a third of the trace. A numerical range is for every force constant being 0.1 eV/Å² stiffer or softer, and a permittivity is given as over a value where a direction that carries a dipole is too flat to resolve. The permittivity between two fields is the change in electric displacement over the change in field, each applied to the relaxed cell. An axis's soft mode is the lowest transverse vibration that gives at least a tenth of the ions' permittivity along it, or else the one that gives most. Where several give about a tenth, a slight change in the forces can change which that is. A negative frequency is an imaginary one. A polar distortion is one that allows a polarisation which the ions on their ideal sites wouldn't, and may be only a dopant's off-centring. Shifts are from the nearest ideal sites, less the anions' mean shift. Their polarisation has no part from the electrons, and includes that of the atoms that move around a dopant or vacancy, which isn't ferroelectricity. Space groups hold within 0.012 Å, and coordinations are Hoppe's effective ones. A cell's framework is the bonds of the cations on Hf's sites, up to 1.3 times each one's mean length. The cell counts as its phase while it keeps most of the ideal framework's bonds, gains few others, and keeps roughly its shape, so it may be tilted, distorted, or rebuilt around a dopant.", "known_errors": ["Against measurements, where the first method is judged by marks that were set beforehand. In these checks alone, a cell with any polar distortion counts as having a 1/ε of 0, since none of the measured crystals is ferroelectric.", "1/ε of zirconates, hafnates, scandates and like perovskites at room temperature, in r²SCAN+rVV10, PBEsol and the LDA: 22 values are off by a mean 10%, 13% and 11%, or with signs −2.5%, −8% and −2.3% (mark 20%). That passes.", "1/ε between undoped oxides or their axes, in r²SCAN+rVV10, PBEsol and the LDA: 20 changes are off by 23%, 24% and 26% of their mean size (mark 50%); the sign is right in 20, 20 and 20 of 20 (mark 80%). That passes. Scored again afterwards, with each polar cell's own permittivity: 20 changes are off by 24%, 26% and 26% of their mean size; the sign is right in 20, 19 and 20 of 20.", "1/ε with doping or alloying, in rutile, perovskites and MgO, where Al in rutile has only a sign, in r²SCAN+rVV10, PBEsol and the LDA: 7 changes are off by 132%, 122% and 136% of their mean size (mark 50%); the sign is right in 8, 5 and 7 of 10 (mark 80%). That misses. Scored again afterwards, with each polar cell's own permittivity: 7 changes are off by 62%, 72% and 63% of their mean size; the sign is right in 8, 6 and 7 of 10.", "The permittivity in a field has no check against measurements for such oxides.", "Undoped oxides' soft modes at room temperature, in r²SCAN+rVV10, PBEsol and the LDA: 11 values are off by a mean 17%, 27% and 15%, or with signs −14%, −27% and −9% (mark 15%). That misses.", "Undoped oxides' lattice constants at room temperature, in r²SCAN+rVV10, PBEsol and the LDA: 12 values are off by a mean 0.2%, 0.3% and 1.2%, or with signs −0.2%, −0.3% and −1.2% (mark 0.5%). That passes.", "Undoped oxides' optical permittivity, which for the first method is PBEsol's on its structure, in r²SCAN+rVV10, PBEsol and the LDA: 7 values are off by a mean 15%, 16% and 15%, or with signs 15%, 16% and 15% (mark 10%). That misses.", "Undoped oxides' gaps, mostly optical ones, in HSE06, the dielectric-dependent hybrid, r²SCAN+rVV10, PBEsol and the LDA: 18 values are off by a mean 8%, 6%, 29%, 42% and 40%, or with signs −2.6%, 3.0%, −29%, −42% and −40% (mark 10%); 11 changes are off by 38%, 20%, 38%, 48% and 43% of their mean size (mark 50%); the sign is right in 10, 11, 10, 9 and 10 of 11 (mark 80%). That passes.", "A ferroelectric cell's permittivity is that of one frozen domain. So a dopant or strain that makes it more polar can lower it here, and yet raise it at room temperature, by bringing the Curie point nearer. No such permittivity has a check against measurements.", "A finer k-mesh moved a soft mode's force constant by up to 0.1 eV/Å² in rutile, anatase and SrTiO₃, which is about 3% of a permittivity of 100, and 30% of one of 1,000. Equivalent axes can differ by as much. Four cases were repeated whole on finer meshes, which moved their gaps by under 1%.", "In the first 63 repeats in Quantum ESPRESSO, with other potentials, PBEsol's 1/ε differed by a median 3%. Soft crystals differed more: KTaO₃'s permittivity was about 330 here and 2,500 there, and BaO's 109 and 75.", "A doped cell is one arrangement, and not an average over them. So the arrangement, and the cell's shape, can decide the sign of a change, and of a trend with the share.", "The learned potential slightly favours polar forms. Of the first 135 cells that were searched again from another seed, two ended lower, by 1 and 4 meV per formula unit. "], "doubts": ["Some of these results are doubtful; see the notes after them."], "static_permittivity_along_a_b_c": {"r²SCAN+rVV10": [35.2, 33.8, 33.4], "PBEsol": [38.8, 37.8, 36.0], "LDA": [35.0, 34.2, 32.2]}, "mean_static_permittivity": {"r²SCAN+rVV10": 34.1, "PBEsol": 37.5, "LDA": 33.8}, "principal_static_permittivities": {"r²SCAN+rVV10": [30.2, 33.8, 38.4], "PBEsol": [32.8, 37.8, 41.9], "LDA": [30.0, 34.3, 37.2]}, "optical_permittivity_along_a_b_c": {"PBEsol on the r²SCAN+rVV10 structure": [4.53, 4.54, 4.59], "PBEsol": [4.53, 4.54, 4.59], "LDA": [4.56, 4.57, 4.62]}, "along a (the most polarisable axis in PBEsol)": {"static_permittivity's_numerical_range": {"r²SCAN+rVV10": [33.9, 36.9], "PBEsol": [37.2, 40.7], "LDA": [33.8, 36.6]}, "permittivity_between_fields_of_±1_MV_per_cm": {"r²SCAN+rVV10": 35.2, "PBEsol": 38.7, "LDA": 35.0}, "polarisation_gained_in_each_field_uC_per_cm2": {"r²SCAN+rVV10": [3.04, 3.01], "PBEsol": [3.35, 3.33], "LDA": [3.03, 3.0]}, "energy_stored_in_each_field_J_per_cm3": {"r²SCAN+rVV10": [1.52, 1.5], "PBEsol": [1.68, 1.66], "LDA": [1.52, 1.49]}}, "soft_mode_along_a_b_c_per_cm": {"r²SCAN+rVV10": [217, 195, 207], "PBEsol": [90, 187, 199], "LDA": [93, 195, 204]}, "its_share_of_the_ions'_permittivity": {"r²SCAN+rVV10": [0.14, 0.2, 0.13], "PBEsol": [0.15, 0.19, 0.11], "LDA": [0.12, 0.19, 0.11]}, "the_cell's_lowest_and_highest_optical_vibration_per_cm": {"PBEsol": [67, 850]}, "gap_eV": {"r²SCAN+rVV10": 4.14, "PBEsol": 3.61, "LDA": 3.61, "HSE06": 5.19, "dielectric-dependent hybrid": 5.68}, "dielectric-dependent_hybrid's_share_of_exact_exchange": 0.22, "space_group": {"r²SCAN+rVV10": "P1, with a polar distortion", "PBEsol": "P1, with a polar distortion", "LDA": "P1, with a polar distortion"}, "a_b_c_A": {"r²SCAN+rVV10": [4.047, 4.038, 4.058], "PBEsol": [4.043, 4.035, 4.055], "LDA": [4.008, 4.001, 4.023]}, "angles_deg": {"r²SCAN+rVV10": [89.8, 90.1, 90.1], "PBEsol": [89.8, 90.0, 90.1], "LDA": [89.8, 90.0, 90.1]}, "volume_per_formula_unit_A3": {"r²SCAN+rVV10": 66.31, "PBEsol": 66.15, "LDA": 64.52}, "mean_polar_shift_of_Hf_along_a_b_c_A": {"r²SCAN+rVV10": [-0.004, 0.002, -0.016], "PBEsol": [-0.006, 0.003, -0.019], "LDA": [-0.007, 0.002, -0.021]}, "polarisation_of_the_ions'_shifts_by_formal_charges_uC_per_cm2": {"r²SCAN+rVV10": 2.8, "PBEsol": 3.4, "LDA": 3.9}, "mean_angle_at_the_anions_that_join_octahedra_deg": {"r²SCAN+rVV10": 161.1, "PBEsol": 160.0, "LDA": 159.0}, "what_explains_them_in_r²SCAN+rVV10": {"by_element": {"Sr": {"mean_bond_A": 2.713, "shortest_bond_A": 2.511, "coordination": 9.2, "largest_shift_A": 0.14, "mean_PBEsol_born_charge_along_a_b_c_e": [2.51, 2.47, 2.53]}, "Hf": {"mean_bond_A": 2.071, "shortest_bond_A": 2.025, "coordination": 6.0, "largest_shift_A": 0.06, "mean_PBEsol_born_charge_along_a_b_c_e": [5.89, 5.96, 6.04]}, "Ta": {"mean_bond_A": 1.99, "shortest_bond_A": 1.954, "coordination": 6.0, "largest_shift_A": 0.03, "mean_PBEsol_born_charge_along_a_b_c_e": [7.04, 7.12, 7.1]}, "O": {"largest_shift_A": 0.45, "mean_PBEsol_born_charge_along_a_b_c_e": [-2.79, -2.8, -2.84]}}, "framework's_bonds": {"ideal": 48, "lost": 0, "new": 0}, "valence_edge": {"over_the_mean_potential_at_the_oxygen_cores_eV": 121.77, "elements'_shares": {"O": 0.96}}, "conduction_edge": {"over_the_mean_potential_at_the_oxygen_cores_eV": 125.91, "elements'_shares": {"Ta": 0.45, "Hf": 0.39, "O": 0.08, "Sr": 0.07}}}, "changes": {"from": "perovskite SrHfO₃, stress-free", "1000 over the mean static permittivity": {"r²SCAN+rVV10": -7.1, "PBEsol": -6.6, "LDA": -6.4, "methods_agree_on_the_sign": "yes"}, "the permittivity between fields of ±1 MV/cm along the most polarisable axis": {"r²SCAN+rVV10": 7.1, "PBEsol": 7.3, "LDA": 5.8, "methods_agree_on_the_sign": "yes"}, "the gap, in eV": {"r²SCAN+rVV10": -0.64, "PBEsol": -0.57, "LDA": -0.53, "HSE06": -0.67, "dielectric-dependent hybrid": -0.71, "methods_agree_on_the_sign": "yes"}}, "r²SCAN+rVV10_structure": {"cell_A": [[8.093, -0.009, -0.01], [-0.009, 8.076, 0.012], [-0.01, 0.012, 8.116]], "fractional_positions": {"Sr": "0.0121 0.0006 0.5072; 0.9931 0.4992 0.9866; 0.9907 0.5008 0.4901; 0.5124 0.9980 0.0072; 0.5002 0.0014 0.5085; 0.4969 0.5017 0.9948; 0.4912 0.5008 0.4869", "Hf": "0.2462 0.2478 0.2467; 0.2480 0.2478 0.7541; 0.2467 0.7526 0.2454; 0.7515 0.2468 0.7504; 0.7532 0.7535 0.2486; 0.7522 0.7523 0.7495", "Ta": "0.2494 0.7517 0.7513; 0.7520 0.2492 0.2480", "O": "0.2365 0.2973 0.0009; 0.9927 0.2271 0.2854; 0.2965 0.0004 0.2309; 0.2736 0.2227 0.5014; 0.9998 0.2882 0.7238; 0.2236 0.9918 0.7648; 0.2353 0.7113 0.9929; 0.0004 0.7723 0.2932; 0.2246 0.5001 0.2865; 0.2733 0.7760 0.5077; 0.0070 0.7146 0.7251; 0.2859 0.5068 0.7235; 0.7613 0.2308 0.0078; 0.5072 0.2848 0.2314; 0.7130 0.0076 0.2767; 0.7243 0.2817 0.4928; 0.4998 0.2138 0.7752; 0.7688 0.9995 0.6986; 0.7566 0.7670 0.9995; 0.4997 0.7136 0.2316; 0.7874 0.4936 0.2251; 0.7216 0.7139 0.4995; 0.4932 0.7820 0.7727; 0.7222 0.4988 0.7780"}}, "notes_on_the_results": {"doubts": ["In r²SCAN+rVV10, PBEsol and the LDA the cell is polar, so its permittivity may be a frozen ferroelectric's, and far from that at room temperature."]}, "run_times": ["a search with the learned potential PET-MAD (39 atoms): 261 s on 16 vCPUs (AMD EPYC).", "PBEsol relaxation in VASP, 4 runs (39 atoms): 520 to 773 s each on 32 vCPUs (AMD EPYC, Intel Xeon).", "PBEsol forces on displaced atoms in VASP, 13 runs (39 atoms): 961 to 2,315 s each on 32 vCPUs (AMD EPYC, Intel Xeon).", "r²SCAN+rVV10 relaxation in VASP (39 atoms): 933 s on 32 vCPUs (AMD EPYC).", "PBEsol permittivity and Born charges by perturbation theory in VASP, 2 runs (39 atoms): 1,013 to 1,741 s each on 32 vCPUs (AMD EPYC).", "r²SCAN+rVV10 forces on displaced atoms in VASP, 8 runs (39 atoms): 631 to 1,432 s each on 32 vCPUs (AMD EPYC, Intel Xeon).", "r²SCAN+rVV10 relaxation under constant forces in VASP, 4 runs (39 atoms): 1,113 to 1,342 s each on 32 vCPUs (AMD EPYC, Intel Xeon).", "r²SCAN+rVV10 levels on a fine mesh in VASP (39 atoms): 646 s on 32 vCPUs (AMD EPYC).", "PBEsol relaxation under constant forces in VASP, 2 runs (39 atoms): 318 to 425 s each on 32 vCPUs (AMD EPYC).", "PBEsol levels on a fine mesh in VASP, 2 runs (39 atoms): 444 to 817 s each on 32 vCPUs (AMD EPYC).", "LDA relaxation in VASP (39 atoms): 540 s on 32 vCPUs (AMD EPYC).", "LDA forces on displaced atoms in VASP, 5 runs (39 atoms): 275 to 2,464 s each on 32 vCPUs (AMD EPYC, Intel Xeon).", "LDA permittivity and Born charges by perturbation theory in VASP (39 atoms): 1,128 s on 32 vCPUs (AMD EPYC).", "LDA relaxation under constant forces in VASP, 2 runs (39 atoms): 311 to 512 s each on 32 vCPUs (AMD EPYC, Intel Xeon).", "LDA levels on a fine mesh in VASP (39 atoms): 862 s on 32 vCPUs (AMD EPYC).", "HSE06 single point in VASP (39 atoms): 2,300 s on 32 vCPUs (Intel Xeon).", "dielectric-dependent hybrid single point in VASP (39 atoms): 1,889 s on 32 vCPUs (AMD EPYC)."]}